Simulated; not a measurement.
{"formula": "Ca3IrO6", "space_group": "R-3", "property": "surface energy and band edges", "of": {"face": "(0 1 -1 2)", "termination": "CaO2, with Ca at 0.17 Å beneath it as cut"}, "method": {"name": "r²SCAN on a slab", "program": "dft", "known_error": "Magnets with a gap are untested, and on ten faces of other crystals ionisation energies were on average 0.8 eV too low in r²SCAN and 0.4 eV off in HSE06, and up to 1.7 and 1.1 too low."}, "notes": ["The slab was started in the crystal's magnetic order, and no other was tried at the face.", "The moments are sizes, for each element's outermost atoms, however deep those lie. Each is within a sphere whose radius is about 0.4 of its atom's shortest bond, so a change in that bond at the face changes the value by that alone.", "The cut breaks 16.4 Ca–O (2.29 to 2.35 Å) bonds per nm², for the two new faces together.", "The slab's atoms weren't shaken in DFT, so any distortion that orders the orbitals at the face may have been missed. In our tests with a U on six faces whose ions have a choice of orbitals, shaking lowered two surface energies, by 12 and 23%.", "The slab is bare and stoichiometric. A learned potential (PET-OMat) chose its cut and starting positions, from which r²SCAN relaxed it, with its middle held. A reconstruction may have been missed.", "The remaining notes are on the crystal's structure and ground state.", "With spin–orbit coupling a gap in r²SCAN is usually too narrow, so it needn't be nearer the real one than the gap without.", "The magnetic orders were compared without spin–orbit coupling, which is strong on Ir, and can change which is lowest.", "r²SCAN can choose the wrong magnetic order, or give one to a crystal that really has none."], "caution": "The crystal's structure or ground state is in some doubt; see the notes after the results.", "structure": {"cell": {"a": 9.363, "c": 10.912}, "sites": [["Ca", "18f", 0.042, 0.2697, 0.204], ["Ir", "3a", 0, 0, 0], ["Ir", "3b", 0, 0, 0.5], ["O", "18f", 0.027, 0.1786, 0.8956], ["O", "18f", 0.027, 0.1861, 0.4034]], "relaxed_in": "r²SCAN", "starting_structure": "a calculated one from the Open Quantum Materials Database", "slab": {"atoms": 100, "thickness_A": 22.6, "surface_cell": {"a": 6.52, "b": 9.36, "gamma": 90.0}}}, "values": {"surface_energy_J_per_m2": 1.07, "ionisation_energy_eV": 4.4, "electron_affinity_eV": 3.37, "gap_at_face_eV": 1.04, "tensile_surface_stress_averaged_over_directions_N_per_m": -0.5, "outer_atoms_move_out_from_slab_middle_A": {"O": -0.01, "Ca": -0.42}, "moment_within_spheres_of_topmost_atoms_μB": {"Ir": 1.1}, "their_moment_within_spheres_in_the_crystal_μB": {"Ir": 1.19}}, "ground_state": {"method": "r²SCAN", "program": "dft", "energy_above_hull_meV_per_atom": 0, "magnetic_order": "ferrimagnetic"}, "notes_on_the_results": {"notes": ["A calculation of the band edges in HSE06 failed.", "The values leave out spin–orbit coupling, which takes the crystal's gap from 1.04 to 0.85 eV, and can move both band edges.", "The remaining notes are on the crystal's structure and ground state.", "Its opposed Ir moments are equal, as in an antiferromagnet, and it counts as ferrimagnetic only because no symmetry relates their sites.", "Without a U, the gap in r²SCAN of a compound with moments on an open d shell can be several times too narrow."]}, "run_times": {"this_property": ["The learned potential PET-OMat, first guess at the structure, which DFT may not use (20 atoms): 8 s on 4 vCPUs (Intel Xeon).", "The learned potential PET-OMat, screening and relaxations of candidate slabs, 4 runs: from 58 s (at most 96 atoms, 1 face) to 7.2 min (at most 96 atoms, 12 faces) on 16 vCPUs, summing to 15 min.", "r²SCAN relaxation in a fixed cell, 6 runs (spin-polarised, cell with vacuum): from 56 s (60 atoms, 6 k-points, 5 steps) to 4.8 min (120 atoms, 9 k-points, 7 steps) on 16 vCPUs (AMD EPYC), summing to 16 min.", "r²SCAN single point, 20 runs (spin-polarised): from 14 s (20 atoms, 72 k-points) to 11 min (60 atoms, 81 k-points, cell with vacuum) on 16 vCPUs (AMD EPYC), summing to 55 min.", "r²SCAN single point (20 atoms, 4×4×4 k-mesh, spin-polarised): 14 s on 4 vCPUs (AMD EPYC).", "r²SCAN single point (100 atoms, 54 k-points, spin-polarised, cell with vacuum): 13 min on 32 vCPUs (AMD EPYC).", "r²SCAN single point with band energies, 3 runs (spin-polarised, cell with vacuum): from 3.9 min (100 atoms, 15 k-points, bands at 17 k-points) to 7.3 min (100 atoms, 20 k-points, bands at 17 k-points) on 16 vCPUs (AMD EPYC), summing to 16 min.", "r²SCAN single point with band energies (20 atoms, 32 k-points, bands at 1 k-point, spin-polarised): 13 s on 4 vCPUs (AMD EPYC).", "HSE06 single point (20 atoms, 32 k-points, spin-polarised): 30 s on 16 vCPUs (AMD EPYC).", "HSE06 single point, unfinished, 2 runs (60 atoms, 6 k-points, spin-polarised, cell with vacuum): 6.7 h each on 16 vCPUs (AMD EPYC).", "HSE06 single point (80 atoms, 4 k-points, spin-polarised, cell with vacuum): 78 min on 32 vCPUs (AMD EPYC).", "Together these used 289 vCPU-hours.", "These runs were for 5 cuts of its faces together."]}}